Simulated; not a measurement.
{"formula": "ZrFe2", "space_group": "Fd-3m", "property": "electric field gradients and quadrupole couplings", "method": {"name": "r²SCAN", "program": "dft", "known_error": "In our tests on 74 crystals, none a known magnet or with a U, 83 quadrupole couplings lay typically 10% from the measured ones, but small ones can be far off, and in four salts with nearly degenerate d orbitals Fe's Mössbauer splittings were mostly 1.6 to 3 times too large."}, "notes": ["The gradients are for atoms at rest. Vzz is the tensor's principal value of largest size.", "The gradients are those of the magnetic state, whose order, uneven filling of the orbitals or slight distortion can give a site a gradient or an asymmetry that the structure's symmetry forbids. Where it makes a site's atoms differ, the largest is given.", "The remaining notes are on the crystal's structure and ground state.", "r²SCAN can give a metal moments that are too large, or that the real one lacks, and can choose the wrong order."], "values": {"sites": {"Zr": {"Vzz_1e21_V_per_m2": 0.0}, "Fe": {"Vzz_1e21_V_per_m2": -5.16, "asymmetry": 0.0, "Vzz_axis": "along ⟨111⟩"}}}, "structure": {"origin_choice": 2, "cell": {"a": 7.1}, "sites": [["Zr", "8a", 0.125, 0.125, 0.125], ["Fe", "16d", 0.5, 0.5, 0.5]], "relaxed_in": "r²SCAN", "starting_structure": "a measured one from the Crystallography Open Database"}, "ground_state": {"method": "r²SCAN", "program": "dft", "energy_above_hull_meV_per_atom": 0, "magnetic_order": "ferrimagnetic"}, "notes_on_the_results": {"notes": ["By Löwdin's projections, Fe's d orbitals hold 6.75 electrons, and dxy + dx²−y² − (dxz + dyz)/2 − dz² is −0.05, with z along the axis of Vzz. These counts move charge from anions to cations, so they compare only between sites with like neighbours, and to about 0.03 electron. A positive imbalance makes Vzz more positive, but uneven p orbitals, which aren't counted, often outweigh it."]}, "run_times": {"this_property": ["r²SCAN single point with electric field gradients, 2 runs (6 atoms, spin-polarised): 16 s (13×13×13 k-mesh) and 28 s (16×16×16 k-mesh) on 4 vCPUs (AMD EPYC).", "r²SCAN single point (6 atoms, 1,024 k-points, spin-polarised): 24 s on 4 vCPUs (Intel Xeon).", "Together these used 4.5 vCPU-minutes."]}}